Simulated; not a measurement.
{"formula": "Ba4AuN", "space_group": "Cmcm", "property": "electric field gradients and quadrupole couplings", "method": {"name": "r²SCAN", "program": "dft", "known_error": "These runs use's own PAW data, which differ from the ground state's."}, "notes": ["The gradients are for atoms at rest. Vzz is the tensor's principal value of largest size. A coupling is the size of eQVzz/h, for the isotope's tabulated quadrupole moment Q (Stone, IAEA, INDC(NDS)-0833, 2021). A site's number counts its element's sites in the structure's order.", "Spin–orbit coupling is left out, which can move the gradients at and beside Au. In our tests it moved some heavy elements' by next to nothing, and Bi's in Bi₂Se₃ by over half."], "caution": "Some of these results are doubtful; see the notes after them.", "structure": {"cell": {"a": 10.462, "b": 8.579, "c": 11.261}, "sites": [["Ba", "8f", 0, 0.2166, 0.0599], ["Ba", "8g", 0.1901, 0.5417, 0.25], ["Au", "4c", 0, 0.8833, 0.25], ["N", "4c", 0, 0.3668, 0.25]], "relaxed_in": "r²SCAN", "starting_structure": "a calculated one from the Alexandria database"}, "values": {"sites": {"Ba1": {"Vzz_1e21_V_per_m2": -20.6, "asymmetry": 0.04, "isotope": "137Ba", "quadrupole_coupling_size_MHz": 117, "highest_NQR_line_MHz": 58.8}, "Ba2": {"Vzz_1e21_V_per_m2": -10.9, "asymmetry": 0.4, "isotope": "137Ba", "quadrupole_coupling_size_MHz": 62.2, "highest_NQR_line_MHz": 31.9}, "Au": {"Vzz_1e21_V_per_m2": 10.1, "asymmetry": 0.53, "Vzz_axis": "along b", "isotope": "197Au", "quadrupole_coupling_size_MHz": 133, "highest_NQR_line_MHz": 69.7}, "N": {"Vzz_1e21_V_per_m2": -0.3, "asymmetry": 0.7, "isotope": "14N", "quadrupole_coupling_size_MHz": 0.148, "highest_NQR_line_MHz": 0.137}}}, "ground_state": {"method": "r²SCAN", "program": "dft", "energy_above_hull_meV_per_atom": 29, "magnetic_order": "none"}, "notes_on_the_results": {"notes": ["By Löwdin's projections in the DFT code, Au's d orbitals hold 9.75 electrons, and dxy + dx²−y² − (dxz + dyz)/2 − dz² is 0.00, with z along the axis of Vzz. These counts move charge from anions to cations, so they compare only between sites with like neighbours, and to about 0.03 electron. A positive imbalance makes Vzz more positive, but uneven p orbitals, which aren't counted, often outweigh it.", "The gradient at Au is less sure than the known error says. Those of linear gold(I) were 11 to 38% too small, and those of square-planar gold(III) up to 1.9 mm/s off, most of all where the measured one is near zero.", "At Ba1, Ba2 and N, a coarser mesh of k-points may change the gradient by up to a quarter, or by 0.04 × 10²¹ V/m² where it is small."]}, "run_times": {"this_property": ["r²SCAN single point with electric field gradients (12 atoms, 400 k-points): 2.1 min on 4 vCPUs (Intel Xeon).", "r²SCAN single point with electric field gradients on a coarser k-mesh as a check (12 atoms, 192 k-points): 34 s on 4 vCPUs (Intel Xeon).", "r²SCAN single point (12 atoms, 192 k-points): 15 s on 16 vCPUs (AMD EPYC).", "Together these used 15 vCPU-minutes."]}}